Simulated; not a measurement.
{"formula": "CoFe3V2(PO4)6", "space_group": "P1", "property": "Bader charges", "method": {"name": "r²SCAN+U (U = 2.3 eV on Co, 2.5 eV on Fe and 1 eV on V), with Bader's analysis of the density", "program": "our DFT code", "known_error": "In our tests on over 100 crystals, our DFT code's and VASP's mean charges of an element differed by 0.01 e in the median, and by about 0.3 e at most, in perchlorates, where our DFT code's match a calculation with all the electrons."}, "notes": ["Sites are numbered by element in the order of the structure's list, and are given only where an element's atoms differ by 0.05 e or more.", "A Bader charge is not an oxidation state: in a salt it's usually smaller, and in an alloy it also counts how the atoms share the space.", "Our own script averages the atoms' charges, and gives any maximum of the density on a bond between two like atoms of a non-metal or metalloid to those atoms.", "The remaining notes are on the crystal's structure and ground state.", "In our tests on oxides, the gap in r²SCAN with a U missed measured ones by 0.5 eV on average, and was about as often too wide as too narrow.", "r²SCAN+U can choose the wrong magnetic order, or give one to a crystal that really has none.", "With a U, an order of the d orbitals can distort a crystal far more than it really does."], "caution": "The crystal's structure or ground state is in some doubt; see the notes after the results.", "structure": {"cell": {"a": 8.272, "b": 8.294, "c": 8.388, "alpha": 61.8, "beta": 61.87, "gamma": 62.32}, "sites": [["Co", "1a", 0, 0, 0], ["Fe", "1a", 0.2907, 0.2926, 0.2952], ["Fe", "1a", 0.5018, 0.5007, 0.4992], ["Fe", "1a", 0.7916, 0.7933, 0.7954], ["V", "1a", 0.1444, 0.1466, 0.1466], ["V", "1a", 0.6469, 0.647, 0.6477], ["P", "1a", 0.0984, 0.695, 0.3968], ["P", "1a", 0.1944, 0.6006, 0.8971], ["P", "1a", 0.3944, 0.0968, 0.6955], ["P", "1a", 0.5985, 0.8978, 0.1949], ["P", "1a", 0.6957, 0.3973, 0.0991], ["P", "1a", 0.8969, 0.1961, 0.6004], ["O", "1a", 0.0409, 0.6452, 0.8203], ["O", "1a", 0.0509, 0.2095, 0.3985], ["O", "1a", 0.0854, 0.8981, 0.2423], ["O", "1a", 0.1408, 0.54, 0.3236], ["O", "1a", 0.1531, 0.754, 0.9725], ["O", "1a", 0.2056, 0.3968, 0.0512], ["O", "1a", 0.2384, 0.0818, 0.8963], ["O", "1a", 0.2535, 0.652, 0.4711], ["O", "1a", 0.3248, 0.1383, 0.5387], ["O", "1a", 0.3946, 0.0514, 0.2073], ["O", "1a", 0.3989, 0.5873, 0.7429], ["O", "1a", 0.4676, 0.254, 0.6537], ["O", "1a", 0.5397, 0.322, 0.142], ["O", "1a", 0.5496, 0.8936, 0.711], ["O", "1a", 0.5848, 0.7434, 0.3958], ["O", "1a", 0.6443, 0.824, 0.0402], ["O", "1a", 0.6526, 0.469, 0.2548], ["O", "1a", 0.7096, 0.5525, 0.8984], ["O", "1a", 0.7426, 0.4003, 0.5848], ["O", "1a", 0.7551, 0.9738, 0.153], ["O", "1a", 0.8193, 0.0418, 0.6439], ["O", "1a", 0.8943, 0.708, 0.5516], ["O", "1a", 0.8995, 0.2433, 0.0843], ["O", "1a", 0.9692, 0.1559, 0.7549]], "relaxed_in": "r²SCAN+U (U = 2.3 eV on Co, 2.5 eV on Fe and 1 eV on V)", "starting_structure": "a calculated one from the Alexandria database"}, "values": {"mean_charges_e": {"Co": 1.86, "Fe": 2.04, "V": 2.08, "P": 3.9, "O": -1.48}, "charges_of_unlike_sites_e": {"O1": -1.49, "O2": -1.49, "O3": -1.47, "O4": -1.49, "O5": -1.46, "O6": -1.48, "O7": -1.47, "O8": -1.49, "O9": -1.49, "O10": -1.48, "O11": -1.48, "O12": -1.49, "O13": -1.49, "O14": -1.48, "O15": -1.49, "O16": -1.49, "O17": -1.49, "O18": -1.49, "O19": -1.48, "O20": -1.44, "O21": -1.49, "O22": -1.48, "O23": -1.46, "O24": -1.47}, "mean_basin_volumes_Å3": {"Co": 7.7, "Fe": 7.5, "V": 9.0, "P": 2.8, "O": 14.8}}, "ground_state": {"method": "r²SCAN+U", "program": "our DFT code", "energy_above_hull_meV_per_atom": 69, "magnetic_order": "ferrimagnetic", "kind_of_order_is_decided_in_this_method": false}, "notes_on_the_results": {"notes": ["The remaining notes are on the crystal's structure and ground state.", "The crystal's relaxation began in space group R3 with 36 atoms in the primitive cell, and didn't keep that symmetry.", "The magnetic order is undecided, since the lowest states are too close to rank with confidence."]}, "run_times": {"this_property": ["Our DFT code, r²SCAN+U single point with Bader charges (36 atoms, 144 k-points, spin-polarised): 4.5 min on 16 vCPUs (AMD EPYC)."]}}